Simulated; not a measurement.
{"formula": "SrPdAgGe2", "space_group": "I-4m2", "property": "relaxed structure and formation energy", "method": {"name": "r²SCAN", "program": "dft", "known_error": "On alloys and other crystals with few anions or none in our tests, it missed measured formation enthalpies by 0.05 eV per atom and volumes by 1.5% on average. Its competing phases and elements may have used any of our builds. Put on one zero, their energies agreed within 0.13 meV per atom in nine of ten, but about one magnetic run in fifty ended in another state."}, "notes": ["A learned potential took the relaxation's first steps, and DFT finished it. No distortion of lower symmetry was looked for, except any that an order of spins or orbitals brings, so the crystal may be unstable against one.", "The hull is built from a list of measured and predicted phases of these elements, in the same method. Most of those were relaxed by a learned potential and then loosely by DFT, which in a few left the potential's cell as it was.", "In our tests the cohesive energies of 22 transition metals missed by 0.4 eV per atom on average, and a compound carries its elements' errors in proportion.", "The states at the Fermi level are averaged over about 0.1 eV.", "The formation energy is relative to fcc Sr (ferromagnetic in r²SCAN, unlike the real metal; the moments lower that metal by about 8 meV per Sr atom), fcc Pd (ferromagnetic in r²SCAN, unlike the real metal; the moments lower that metal by about 10 meV per Pd atom), fcc Ag and diamond Ge.", "Our list of phases has no other structure of this formula, so none was compared."], "values": {"formation_energy_eV_per_atom": -0.518, "energy_above_hull_meV_per_atom": 31, "cohesive_energy_eV_per_atom": 3.82, "band_gap_eV": 0.0, "states_at_fermi_level_per_eV_per_atom": 0.43, "unenhanced_sommerfeld_coefficient_mJ_per_K2_per_mol_of_atoms": 1.02, "density_g_per_cm3": 7.22, "volume_Å3_per_atom": 20.57, "magnetic_order": "none", "dimensions_of_bonding": 3, "is_polar": false, "nearest_neighbours_Å": {"Ge–Ge": 2.52, "Ag–Ge": 2.59, "Pd–Ge": 2.59, "Sr–Ge": 3.39}, "neighbours": {"Sr": "8 Ge at 3.39 Å, 4 Pd at 3.42 Å and 4 Ag at 3.42 Å [2 more Ge at 3.93 Å]", "Pd": "4 Ge at 2.59 Å, 4 Ag at 3.15 Å and 4 Sr at 3.42 Å", "Ag": "4 Ge at 2.59 Å, 4 Pd at 3.15 Å and 4 Sr at 3.42 Å", "Ge": "1 Ge at 2.52 Å, 2 Pd at 2.59 Å, 2 Ag at 2.59 Å and 4 Sr at 3.39 Å [1 more Sr at 3.93 Å]"}, "lowest_mixture_of_other_formulas": [{"formula": "Sr2PdGe3", "space_group": "Fmmm", "share_of_atoms": 0.3, "formation_energy_eV_per_atom": -0.753, "structure_is_from": "Alexandria"}, {"formula": "SrPd2Ge2", "space_group": "I4/mmm", "share_of_atoms": 0.25, "formation_energy_eV_per_atom": -0.731, "structure_is_from": "the Materials Project"}, {"formula": "SrPdGe3", "space_group": "I4mm", "share_of_atoms": 0.25, "formation_energy_eV_per_atom": -0.561, "structure_is_from": "the Materials Project"}, {"formula": "Ag", "share_of_atoms": 0.2}], "energy_above_that_mixture_meV_per_atom": 31}, "structure": {"cell": {"a": 4.452, "c": 10.378}, "sites": [["Sr", "2a", 0, 0, 0], ["Pd", "2c", 0, 0.5, 0.25], ["Ag", "2d", 0, 0.5, 0.75], ["Ge", "4e", 0, 0, 0.3785]], "relaxed_in": "r²SCAN", "before_relaxation": {"source": "a calculated one from the Alexandria database", "space_group": "I-4m2", "cell": {"a": 4.503, "c": 10.405}, "sites": [["Sr", "2a", 0, 0, 0], ["Pd", "2c", 0, 0.5, 0.25], ["Ag", "2d", 0, 0.5, 0.75], ["Ge", "4e", 0, 0, 0.3776]]}}, "notes_on_the_results": {"notes": ["No lower state came from starting with parallel or opposed spins."]}, "run_times": {"relaxation_and_ground_state": ["The learned potential PET-MAD, first guess at the structure, which DFT may not use (5 atoms): 12 s on 4 vCPUs (Intel Xeon).", "r²SCAN single point, 11 runs: from 8 s (5 atoms, 75 k-points, spin-polarised) to 36 s (10 atoms, 216 k-points, spin-polarised, light settings) on 4 vCPUs (AMD EPYC), summing to 2.8 min.", "r²SCAN single point (10 atoms, 256 k-points, spin-polarised, light settings): 14 s on 16 vCPUs (AMD EPYC).", "r²SCAN relaxation (5 atoms, 400 k-points, 4 steps): 14 s on 4 vCPUs (AMD EPYC).", "r²SCAN single point with band energies (5 atoms, 512 k-points, bands at 199 k-points): 27 s on 4 vCPUs (AMD EPYC).", "Together these used 18 vCPU-minutes."]}}